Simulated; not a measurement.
{"formula": "Zr2NbC3", "space_group": "Pnma", "property": "plasma frequency and Fermi velocity", "method": {"name": "r²SCAN", "program": "The DFT code and BoltzTraP2 26.3.1", "known_error": "In our tests on 28 metals, its plasma frequencies missed the measured ones by 13% in the median and were mostly too high, most of all in the magnets Fe and FeSn, at 1.7 and 2.6 times the measured."}, "notes": ["BoltzTraP2 interpolated the bands from 2135 irreducible k-points. The sums over the Fermi surface are at 300 K, without spin–orbit coupling. The plasma frequency is Drude's, unscreened. All electrons are taken to have one mean free path λ, which isn't calculated. Correlations that make electrons heavier are left out."], "structure": {"cell": {"a": 6.544, "b": 4.632, "c": 9.813}, "sites": [["Zr", "4c", 0.1239, 0.25, 0.2492], ["Zr", "4c", 0.1269, 0.25, 0.9167], ["Nb", "4c", 0.1245, 0.25, 0.5836], ["C", "4c", 0.3688, 0.25, 0.4196], ["C", "4c", 0.3754, 0.25, 0.7502], ["C", "4c", 0.3801, 0.25, 0.0805]], "relaxed_in": "r²SCAN", "starting_structure": "a calculated one from the Alexandria database"}, "values": {"plasma_frequency_eV": 4.47, "rms_fermi_velocity_1e5_m_per_s": 6.19, "resistivity_times_mean_free_path_1e-16_ohm_m2": 15.8, "lowest_plasma_frequency_eV": 4.21, "highest_plasma_frequency_eV": 4.75, "resistivity_times_mean_free_path_along_best_axis_1e-16_ohm_m2": 14.0, "resistivity_times_mean_free_path_along_worst_axis_1e-16_ohm_m2": 17.4}, "ground_state": {"method": "r²SCAN", "program": "dft", "energy_above_hull_meV_per_atom": 14, "magnetic_order": "none"}, "notes_on_the_results": {"notes": ["The plasma frequency is 4.75 eV along b, 4.42 along a and 4.21 along c, with a root mean square of 4.47. On their own k-mesh, these sums have 0.25 states per eV and atom at the Fermi level.", "The resistivity times λ is 14.0 × 10⁻¹⁶ Ω m² along b, 16.3 along a and 17.4 along c, with a harmonic mean of 15.8."]}, "run_times": {"this_property": ["r²SCAN single point with band energies, 11 runs (24 atoms, 144 k-points): from 15 s (bands at 54 k-points) to 1.8 min (bands at 840 k-points) on 16 vCPUs, summing to 8.8 min.", "BoltzTraP2, band interpolation and Boltzmann transport, 5 runs (24 atoms, 10 bands): from 5 s (54 irreducible k-points) to 23 s (2,135 irreducible k-points) on 4 vCPUs (Intel Xeon), summing to 47 s.", "Together these used 2.4 vCPU-hours."]}}